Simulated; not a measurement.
{"formula": "K4OsO6", "space_group": "R-3c", "property": "refractive index and optical absorption", "method": {"name": "r²SCAN by independent particles, moved to HSE06's gap, without excitons, local fields, phonons or spin–orbit coupling", "program": "dft", "known_error": "In our tests on 54 crystals with direct gaps over 1.2 eV, it missed the refractive index measured below the gap by 3% on average, while Abbe numbers were about a quarter too high, and absorption near the edge was often only half the measured."}, "notes": ["If p, d or f levels of Os form a band edge, spin–orbit coupling mixes them, which can brighten a weak or forbidden transition, though not one that parity forbids.", "The onsets share the error of HSE06's gap. In our tests on 13 compounds of Ru, Rh or Os without moments, to which it gave under 2.3 eV, HSE06's gap was always wider than the measured one, by 0.35 eV on average.", "Coordinates of k are in the reciprocal axes of the conventional cell.", "The remaining notes are on the crystal's structure and ground state.", "The gap in r²SCAN is typically 20 to 30% too narrow, by our tests.", "With spin–orbit coupling a gap in r²SCAN is usually too narrow, so it needn't be nearer the real one than the gap without."], "caution": "Some of these results are doubtful; see the notes after them.", "structure": {"cell": {"a": 10.046, "c": 12.797}, "sites": [["K", "6a", 0, 0, 0.25], ["K", "18e", 0.3563, 0, 0.25], ["Os", "6b", 0, 0, 0], ["O", "36f", 0.0178, 0.1589, 0.4159]], "relaxed_in": "r²SCAN", "starting_structure": "a calculated one from the Alexandria database"}, "values": {"refractive_index_at_long_wavelengths": 2.08, "electronic_permittivity": 4.31, "refractive_index_at_589_nm": 2.27, "birefringence_at_long_wavelengths": 0.012, "birefringence_at_589_nm": 0.005, "abbe_number": 6.1, "onset_of_direct_absorption_at_1_per_μm_eV": 2.85, "onset_above_band_gap_eV": 0.07, "onset_of_direct_absorption_at_10_per_μm_eV": 3.37, "direct_absorption_at_589_nm_per_μm": 0, "efficiency_of_an_ideal_solar_cell_0.5_μm_thick_by_direct_absorption_percent": 6.0}, "ground_state": {"method": "r²SCAN", "program": "dft", "energy_above_hull_meV_per_atom": 0, "magnetic_order": "none"}, "notes_on_the_results": {"notes": ["Every transition is moved up by 0.91 eV, which makes the least direct gap 2.81 eV, as in HSE06. The band gap in HSE06 is 2.78 eV, and without phonons nothing is absorbed between the two.", "The transition across r²SCAN's least direct gap, at the zone-boundary point k = (0, 0.5, 1), is forbidden or nearly so: its Kane energy 2|p|²/m is under 0.01 eV. No transition at that point up to 3.0 eV higher has a mean Kane energy of 1 eV.", "The polarisations' onsets lie close together: their spread, from where one reaches 1 per μm to where all do, is 0.02 eV.", "Up to 10 eV, the mean ε₂, smoothed by 0.1 eV, has 5 peaks, of which the lowest in energy and the most prominent are 1.1 at 3.1 eV, 14 at 3.9 eV, 3.7 at 5.1 eV and 3.1 at 9.6 eV.", "Sunlight (AM1.5G) offers 3.3 mA/cm² above the band gap of 2.78 eV, of which a film 500 nm thick on a mirror, with no reflection at its front, absorbs 2.6. With only the radiative loss of a perfect absorber with that gap, a film's efficiency would be 6.0%.", "Spin–orbit coupling, which is left out, narrows the least direct gap by 0.15 eV, and may move the onsets by as much. The Abbe number would be lower, with the edge so near to blue light."]}, "run_times": {"this_property": ["HSE06 single point with band energies (22 atoms, 32 k-points, bands at 3 k-points): 28 s on 16 vCPUs (AMD EPYC).", "r²SCAN single point with independent-particle optics (22 atoms, 54 k-points, 174 bands, k·p interpolation between the k-points): 59 s on 4 vCPUs (Intel Xeon).", "r²SCAN single point with independent-particle optics (22 atoms, 54 k-points, 1 k-point for the optics, 44 empty bands): 25 s on 4 vCPUs (Intel Xeon).", "Together these used 13 vCPU-minutes."]}}